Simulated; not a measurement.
{"material": "amorphous SiO₂/largely crystalline HfO₂ with an oxide layer of 50% Ba and 50% V", "family": "dipole layers between amorphous silica and largely crystalline hafnia", "design": {"dopant": "Ba", "codopant": "V", "share": 50}, "added_cations_1e14_per_cm2": {"Ba": 3.63, "V": 3.63}, "method": "Learned potentials made this structure. NEP89 quenched the two films, and PET-MAD relaxed them, and then, with every mass set to 25 u, melted the middle of the stack at 5000 K, held it at 3200 K for 4.5 ps, cooled it to 1400 K in 9 ps and then to 100 K, and relaxed it. r²SCAN at 500 eV (PAW, Γ point, dipole correction) then relaxed it for up to 12 steps, towards 0.12 eV/Å. Atoms tagged 0 stayed where the potentials put them, and those tagged 2 moved as one body. The undoped stacks' and crystalline oxides' values were calculated beforehand in the DFT code, with the same PAW files. A threshold shift is the vacuum step of a blank, which is the same stack with a layer of HfO₂, less this stack's.", "check_against_measurements": "This method missed its check: for six elements, differences between mean shifts were 0.32 V off, where 0.25 was allowed and predicting no change gives 0.44. That supports a large change's direction, and not its size. The other quantities are unchecked. No measured shift was compared for Ba. No measured shift was compared for V.", "limits": "There is no silicon channel, gate metal or fixed charge, and the layer was put at the interface by hand. The potentials have no explicit long-range electrostatics. PET-MAD's energies favour large dipoles more than r²SCAN's do, so it probably exaggerates differences between layers. The slab's free faces can set its gap. The melt's height is fixed by an assumed volume for each oxide, which the added thickness mostly repeats.", "note": "This is one small glass. Its step scatters from glass to glass by 0.6 to 1.2 V, depending on the layer, so only the mean of many is a prediction. A state's shares are as the DFT code divides it among the atoms, and another division would give other shares.", "zero_of_the_shifts": "The blank only adds HfO₂ to HfO₂, which should shift nothing, yet its vacuum step lies 0.26 ± 0.05 V from that of the stack with no layer, for an unknown cause. So the zero of these shifts is unsure by about that much, and those from the blank were mostly more negative than the measured ones.", "threshold_shift_of_all_cells_V": {"mean": -0.621, "standard_error": 0.083, "cells": 127, "mean_from_the_stack_with_no_layer": -0.362}, "r2SCAN": {"vacuum_step_hafnia_less_silica_eV": -0.699, "slab_gap_eV": 3.08, "highest_filled_state_shares": {"Si": 0.04, "O": 0.94, "Hf": 0.0, "V": 0.0, "Ba": 0.02}, "lowest_empty_state_shares": {"Si": 0.0, "O": 0.24, "Hf": 0.03, "V": 0.72, "Ba": 0.01}, "threshold_shift_V": -1.096, "largest_force_left_eV_per_angstrom": 0.214, "dopants": {"Ba": {"effective_coordination_number": 5.39, "oxygen_bond_angstrom": 2.627, "share_of_its_oxygens_on_Si": 0.33, "share_of_its_oxygens_on_Hf": 0.48}, "V": {"effective_coordination_number": 3.75, "oxygen_bond_angstrom": 1.713, "share_of_its_oxygens_on_Si": 0.06, "share_of_its_oxygens_on_Hf": 0.59}}, "Si_O_Si_bridges": 46, "oxygens_on_one_Si": 4, "O_O_bonds": 0}, "structure_from_the_learned_potentials": {"cell_angstrom": [10.5, 10.5, 30.0], "elements": "Si O O Si O O Si O O O O O O O O O O O Si Si O Si O O O O Si Si O O Si O O Si Si O Si O Si Si O O O O Si Si O O O O O O O Si Si O O O Si Si Si O O Si O O O Si O O O Si O O O O Hf O O O O Hf O O O O Hf O O O O O O Hf O Hf O O Hf O O O O Hf Hf Hf Hf Hf O Hf Hf Hf Hf O Hf Hf Hf O Hf O O O O Hf O Hf O O O O O O O O O O Hf O O Hf O Hf O O O V Ba O Ba O V O O O Ba V O V O O O O O O O Ba", "tags": "0010011010001101100100001001101110110010011110000110110111001001011101011112112111121122221212222122122211212111212211221112211122121222112221121111111111111111111111", "positions_angstrom": [[9.808, 4.388, 6.147], [6.827, 3.411, 7.941], [4.117, 6.662, 12.876], [0.954, 9.727, 6.594], [6.502, 7.398, 5.598], [4.635, 6.904, 10.235], [2.997, 4.503, 9.317], [2.878, 5.903, 8.503], [8.496, 7.909, 9.913], [0.759, 0.532, 5.609], [5.803, 4.938, 6.15], [9.678, 7.114, 7.602], [6.592, 5.498, 12.938], [4.253, 1.225, 11.751], [9.866, 4.404, 7.762], [2.885, 8.361, 9.116], [9.51, 1.475, 12.318], [4.779, 7.23, 7.436], [6.358, 0.833, 6.583], [8.353, 0.436, 12.832], [8.28, 4.0, 5.753], [10.03, 7.358, 6.039], [0.396, 3.266, 5.654], [7.738, 0.859, 7.481], [6.245, 4.571, 10.294], [0.888, 8.255, 5.913], [6.811, 3.658, 6.344], [9.335, 9.22, 10.507], [2.643, 9.74, 11.352], [4.859, 0.7, 7.299], [0.028, 4.04, 9.192], [2.154, 7.17, 11.313], [6.186, 3.0, 12.397], [3.263, 0.778, 7.733], [5.829, 3.426, 9.215], [3.243, 4.814, 10.908], [3.914, 7.117, 8.779], [10.159, 9.804, 7.616], [5.812, 1.654, 11.551], [6.037, 6.415, 6.794], [4.265, 3.652, 8.76], [0.355, 3.785, 12.273], [5.998, 1.995, 9.971], [1.618, 3.75, 9.036], [3.588, 6.331, 11.441], [0.844, 1.93, 6.459], [7.196, 6.24, 7.952], [6.655, 10.052, 5.601], [10.175, 5.834, 5.473], [1.571, 1.612, 11.407], [10.256, 5.31, 10.19], [2.39, 1.992, 7.022], [0.412, 8.879, 10.323], [2.899, 0.803, 10.948], [7.415, 8.677, 5.996], [8.866, 9.493, 12.066], [10.031, 2.727, 10.041], [3.147, 0.918, 9.348], [9.21, 0.554, 8.128], [8.287, 7.394, 8.371], [0.118, 2.349, 11.526], [6.299, 2.237, 5.738], [8.869, 8.301, 5.351], [1.983, 8.532, 10.462], [10.222, 1.77, 7.659], [9.869, 6.316, 12.656], [6.872, 0.53, 12.035], [6.824, 4.43, 11.814], [7.6, 8.695, 7.638], [8.997, 0.097, 9.682], [2.43, 9.941, 7.262], [9.863, 4.989, 11.755], [5.56, 1.085, 16.028], [4.368, 5.572, 18.888], [9.916, 3.15, 17.234], [6.268, 8.99, 24.637], [2.749, 4.048, 19.296], [2.645, 0.102, 20.883], [2.769, 8.992, 24.639], [4.466, 2.992, 18.958], [9.774, 5.873, 20.88], [9.92, 4.157, 18.916], [2.897, 4.379, 17.133], [4.514, 6.587, 22.635], [4.902, 9.296, 14.721], [2.86, 7.971, 20.794], [4.512, 2.589, 24.211], [9.766, 6.551, 24.596], [1.016, 9.311, 22.826], [2.766, 3.738, 24.649], [8.059, 5.058, 18.947], [6.263, 1.296, 24.582], [4.577, 8.198, 18.973], [2.766, 10.426, 23.106], [1.008, 1.341, 22.626], [6.268, 10.427, 23.109], [4.512, 1.336, 22.625], [2.776, 5.403, 20.933], [9.767, 10.431, 23.112], [9.768, 8.994, 24.644], [9.572, 2.739, 20.283], [4.517, 9.309, 22.82], [8.016, 1.34, 22.63], [4.518, 7.843, 24.216], [7.511, 0.819, 16.859], [6.274, 3.948, 18.792], [1.013, 2.589, 24.216], [8.112, 1.318, 20.535], [6.261, 3.738, 24.639], [1.043, 1.4, 20.458], [7.836, 6.541, 20.466], [2.835, 9.396, 19.156], [8.019, 7.843, 24.216], [6.231, 7.899, 20.909], [6.264, 5.178, 23.115], [2.765, 5.178, 23.121], [4.532, 6.85, 20.535], [2.768, 2.631, 20.784], [1.017, 7.845, 24.221], [9.764, 1.298, 24.587], [3.848, 6.788, 16.167], [1.05, 5.367, 19.003], [9.55, 0.584, 16.847], [9.766, 5.181, 23.122], [8.019, 6.589, 22.634], [1.188, 6.774, 20.472], [9.826, 0.236, 21.002], [1.163, 2.8, 18.881], [8.017, 4.063, 22.829], [8.02, 9.312, 22.824], [7.737, 0.292, 18.833], [2.766, 6.55, 24.592], [1.126, 8.167, 19.047], [2.762, 1.296, 24.577], [1.015, 4.064, 22.834], [6.269, 6.547, 24.587], [6.296, 9.278, 19.366], [6.432, 9.479, 17.129], [4.511, 4.06, 22.824], [8.014, 2.592, 24.216], [9.763, 3.74, 24.648], [4.612, 1.606, 20.481], [4.609, 0.185, 19.143], [1.012, 6.592, 22.638], [8.063, 0.553, 14.398], [4.159, 5.474, 17.086], [6.42, 7.994, 12.943], [6.506, 2.611, 20.356], [7.16, 3.774, 14.959], [7.212, 2.632, 17.583], [4.938, 9.99, 16.237], [5.706, 4.72, 16.837], [7.956, 7.973, 19.117], [3.412, 9.694, 16.971], [2.6, 8.117, 14.337], [0.432, 1.631, 17.348], [6.182, 5.336, 20.819], [9.537, 6.616, 14.449], [8.426, 4.231, 11.711], [1.467, 1.625, 16.169], [6.347, 0.12, 21.02], [1.191, 0.366, 18.66], [8.233, 7.617, 14.745], [9.218, 5.17, 15.178], [0.348, 7.368, 15.238], [9.744, 8.514, 17.333]]}, "structure_after_r2SCAN": {"cell_angstrom": [10.5, 10.5, 30.0], "elements": "Si O O Si O O Si O O O O O O O O O O O Si Si O Si O O O O Si Si O O Si O O Si Si O Si O Si Si O O O O Si Si O O O O O O O Si Si O O O Si Si Si O O Si O O O Si O O O Si O O O O Hf O O O O Hf O O O O Hf O O O O O O Hf O Hf O O Hf O O O O Hf Hf Hf Hf Hf O Hf Hf Hf Hf O Hf Hf Hf O Hf O O O O Hf O Hf O O O O O O O O O O Hf O O Hf O Hf O O O V Ba O Ba O V O O O Ba V O V O O O O O O O Ba", "tags": "0010011010001101100100001001101110110010011110000110110111001001011101011112112111121122221212222122122211212111212211221112211122121222112221121111111111111111111111", "positions_angstrom": [[9.808, 4.388, 6.147], [6.827, 3.411, 7.941], [4.268, 6.542, 12.79], [0.954, 9.727, 6.594], [6.502, 7.398, 5.598], [4.666, 6.854, 10.192], [2.99, 4.492, 9.292], [2.878, 5.903, 8.503], [8.516, 7.874, 9.907], [0.759, 0.532, 5.609], [5.803, 4.938, 6.15], [9.678, 7.114, 7.602], [6.749, 5.317, 13.042], [4.292, 1.18, 11.726], [9.866, 4.404, 7.762], [2.916, 8.369, 9.114], [9.527, 1.443, 12.276], [4.779, 7.23, 7.436], [6.358, 0.833, 6.583], [8.39, 0.337, 12.666], [8.28, 4.0, 5.753], [10.03, 7.358, 6.039], [0.396, 3.266, 5.654], [7.738, 0.859, 7.481], [6.221, 4.514, 10.354], [0.888, 8.255, 5.913], [6.811, 3.658, 6.344], [9.392, 9.169, 10.451], [2.662, 9.717, 11.347], [4.859, 0.7, 7.299], [0.053, 4.007, 9.166], [2.224, 7.152, 11.316], [6.285, 2.85, 12.383], [3.263, 0.778, 7.733], [5.826, 3.414, 9.222], [3.212, 4.777, 10.882], [3.914, 7.117, 8.779], [10.159, 9.804, 7.616], [5.854, 1.567, 11.494], [6.037, 6.415, 6.794], [4.265, 3.652, 8.76], [0.355, 3.735, 12.276], [5.992, 1.955, 9.92], [1.632, 3.721, 8.975], [3.64, 6.271, 11.401], [0.844, 1.93, 6.459], [7.196, 6.24, 7.952], [6.655, 10.052, 5.601], [10.175, 5.834, 5.473], [1.601, 1.578, 11.394], [10.303, 5.272, 10.168], [2.39, 1.992, 7.022], [0.457, 8.826, 10.263], [2.93, 0.773, 10.944], [7.415, 8.677, 5.996], [8.966, 9.415, 12.01], [10.076, 2.689, 10.017], [3.156, 0.905, 9.345], [9.21, 0.554, 8.128], [8.287, 7.394, 8.371], [0.157, 2.308, 11.502], [6.299, 2.237, 5.738], [8.869, 8.301, 5.351], [2.024, 8.505, 10.464], [10.222, 1.77, 7.659], [9.818, 6.231, 12.612], [6.932, 0.412, 11.869], [6.857, 4.31, 11.855], [7.6, 8.695, 7.638], [9.018, 0.063, 9.672], [2.43, 9.941, 7.262], [9.868, 4.924, 11.705], [5.75, 0.832, 15.942], [4.792, 5.027, 18.262], [10.423, 2.765, 16.45], [6.675, 8.418, 24.017], [3.161, 3.506, 18.612], [3.035, -0.429, 20.269], [3.177, 8.421, 24.019], [4.887, 2.452, 18.36], [10.187, 5.326, 20.277], [10.318, 3.647, 18.198], [3.342, 3.893, 16.482], [4.921, 6.015, 22.015], [5.113, 9.303, 14.374], [3.271, 7.392, 20.263], [4.92, 2.017, 23.591], [10.173, 5.979, 23.976], [1.423, 8.74, 22.206], [3.173, 3.166, 24.028], [8.475, 4.542, 18.363], [6.671, 0.724, 23.962], [4.958, 7.656, 18.412], [3.174, 9.855, 22.485], [1.416, 0.769, 22.006], [6.675, 9.856, 22.489], [4.919, 0.765, 22.005], [3.198, 4.822, 20.302], [10.175, 9.859, 22.492], [10.175, 8.423, 24.024], [9.992, 2.178, 19.566], [4.924, 8.738, 22.2], [8.424, 0.768, 22.01], [4.925, 7.271, 23.595], [7.797, 0.376, 16.348], [6.66, 3.47, 18.281], [1.421, 2.017, 23.596], [8.507, 0.8, 19.917], [6.668, 3.166, 24.018], [1.406, 0.887, 19.811], [8.245, 5.982, 19.869], [3.224, 8.819, 18.631], [8.426, 7.272, 23.596], [6.619, 7.322, 20.34], [6.672, 4.606, 22.495], [3.172, 4.607, 22.501], [4.925, 6.284, 19.934], [3.136, 2.085, 20.111], [1.424, 7.273, 23.601], [10.171, 0.727, 23.966], [4.37, 6.352, 15.654], [1.451, 4.815, 18.382], [9.889, 0.254, 16.266], [10.173, 4.609, 22.502], [8.427, 6.017, 22.014], [1.609, 6.171, 19.891], [10.215, -0.31, 20.38], [1.567, 2.271, 18.174], [8.424, 3.491, 22.209], [8.428, 8.74, 22.203], [8.176, -0.318, 18.267], [3.174, 5.978, 23.972], [1.564, 7.602, 18.519], [3.169, 0.724, 23.957], [1.423, 3.493, 22.214], [6.677, 5.976, 23.966], [6.684, 8.713, 18.809], [6.674, 9.047, 16.591], [4.919, 3.488, 22.204], [8.422, 2.02, 23.596], [10.171, 3.168, 24.028], [4.993, 1.062, 19.866], [5.013, -0.347, 18.51], [1.419, 6.02, 22.018], [8.096, 0.44, 14.228], [4.648, 4.955, 16.442], [6.586, 7.771, 12.908], [6.886, 2.062, 19.794], [8.115, 3.435, 14.729], [7.776, 2.17, 17.153], [5.152, 9.741, 15.983], [6.21, 4.184, 16.29], [8.307, 7.42, 18.543], [3.579, 9.196, 16.545], [2.837, 8.12, 14.209], [0.842, 1.161, 16.671], [6.588, 4.759, 20.194], [9.714, 6.687, 14.395], [8.457, 4.128, 11.617], [1.849, 0.978, 15.462], [6.741, -0.434, 20.408], [1.478, -0.149, 18.04], [8.483, 7.771, 14.654], [9.485, 5.388, 15.413], [0.603, 7.452, 14.946], [10.148, 8.381, 17.195]]}, "run_times": ["melt and quench of 2 cells with the learned potential PET-MAD, 64 runs (166 atoms): 2,913 to 5,235 s each on 4 vCPUs (AMD EPYC, Intel Xeon).", "r²SCAN relaxation, 128 runs (166 atoms): 122 to 1,188 s each on 16 vCPUs (AMD EPYC, Intel Xeon).", "HSE06 single point, 4 runs (166 atoms): 581 to 1,053 s each on 16 vCPUs (AMD EPYC)."]}